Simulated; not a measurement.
{"formula": "Sr5Co2N4", "space_group": "P4/ncc", "property": "Bader charges", "method": {"name": "r²SCAN, with Bader's analysis of the density", "program": "our DFT code", "known_error": "In our tests on over 100 crystals, our DFT code's and VASP's mean charges of an element differed by 0.01 e in the median, and by about 0.3 e at most, in perchlorates, where our DFT code's match a calculation with all the electrons."}, "notes": ["Sites are numbered by element in the order of the structure's list, and are given only where an element's atoms differ by 0.05 e or more.", "A Bader charge is not an oxidation state: in a salt it's usually smaller, and in an alloy it also counts how the atoms share the space.", "Our own script averages the atoms' charges, and gives any maximum of the density on a bond between two like atoms of a non-metal or metalloid to those atoms.", "The remaining notes are on the crystal's structure and ground state.", "r²SCAN can choose the wrong magnetic order, or give one to a crystal that really has none."], "caution": "The crystal's structure or ground state is in some doubt; see the notes after the results.", "structure": {"origin_choice": 2, "cell": {"a": 8.659, "c": 12.354}, "sites": [["Sr", "4c", 0.25, 0.25, 0.1542], ["Sr", "16g", 0.0765, 0.6324, 0.0987], ["Co", "8f", 0.0908, 0.9092, 0.25], ["N", "16g", 0.0479, 0.6415, 0.8873]], "relaxed_in": "r²SCAN", "starting_structure": "a measured one from the Crystallography Open Database"}, "values": {"mean_charges_e": {"Sr": 1.4, "Co": 0.02, "N": -1.76}, "charges_of_unlike_sites_e": {"Sr1": 1.44, "Sr2": 1.38}, "mean_basin_volumes_Å3": {"Sr": 20.7, "Co": 23.9, "N": 20.0}}, "ground_state": {"method": "r²SCAN", "program": "our DFT code", "energy_above_hull_meV_per_atom": 0, "magnetic_order": "antiferromagnetic"}, "notes_on_the_results": {"notes": ["The remaining notes are on the crystal's structure and ground state.", "Without a U, the gap in r²SCAN of a compound with moments on an open d shell can be several times too narrow."]}, "run_times": {"this_property": ["Our DFT code, r²SCAN single point with Bader charges (44 atoms, 75 k-points, spin-polarised): 2.1 min on 16 vCPUs (AMD EPYC)."]}}